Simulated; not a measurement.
{"formula": "V3Rh3Pd2", "space_group": "Immm", "property": "relaxed structure and formation energy", "method": {"name": "r²SCAN", "program": "dft", "known_error": "On magnetic metals in our tests, it missed measured formation enthalpies by 0.08 eV per atom and volumes by 2% on average. Its competing phases and elements may have used any of our builds. Put on one zero, their energies agreed within 0.13 meV per atom in nine of ten, but about one magnetic run in fifty ended in another state."}, "notes": ["A learned potential took the relaxation's first steps, and DFT finished it. No distortion of lower symmetry was looked for, except any that an order of spins or orbitals brings, so the crystal may be unstable against one.", "The hull is built from a list of measured and predicted phases of these elements, in the same method. Most of those were relaxed by a learned potential and then loosely by DFT, which in a few left the potential's cell as it was.", "In our tests the cohesive energies of 22 transition metals missed by 0.4 eV per atom on average, and a compound carries its elements' errors in proportion.", "The states at the Fermi level are averaged over about 0.1 eV.", "A label such as V1 counts that element's sites, in the structure's order.", "The formation energy is relative to bcc V, fcc Rh and fcc Pd (ferromagnetic in r²SCAN, unlike the real metal; the moments lower that metal by about 10 meV per Pd atom).", "Our list of phases has no other structure of this formula, so none was compared."], "caution": "Some of these results are doubtful; see the notes after them.", "structure": {"cell": {"a": 3.686, "b": 3.849, "c": 15.583}, "sites": [["V", "2a", 0, 0, 0], ["V", "4j", 0.5, 0, 0.3775], ["Rh", "2c", 0.5, 0.5, 0], ["Rh", "4j", 0.5, 0, 0.1204], ["Pd", "4i", 0, 0, 0.2534]], "relaxed_in": "r²SCAN", "before_relaxation": {"source": "a calculated one from the Alexandria database", "space_group": "Immm", "cell": {"a": 3.729, "b": 3.862, "c": 15.609}, "sites": [["V", "2a", 0, 0, 0], ["V", "4j", 0.5, 0, 0.3787], ["Rh", "2c", 0.5, 0.5, 0], ["Rh", "4j", 0.5, 0, 0.1209], ["Pd", "4i", 0, 0, 0.2526]]}}, "values": {"formation_energy_eV_per_atom": -0.339, "energy_above_hull_meV_per_atom": 51, "cohesive_energy_eV_per_atom": 5.16, "band_gap_eV": 0.0, "states_at_fermi_level_per_eV_per_atom": 0.81, "unenhanced_sommerfeld_coefficient_mJ_per_K2_per_mol_of_atoms": 1.9, "density_g_per_cm3": 10.13, "volume_Å3_per_atom": 13.82, "magnetic_order": "antiferromagnetic", "kind_of_order_is_decided_in_this_method": true, "net_moment_μB_per_formula_unit": 0.0, "dimensions_of_bonding": 3, "is_polar": false, "nearest_neighbours_Å": {"V–Rh": 2.63, "Pd–Pd": 2.67}, "neighbours": {"V1": "8 Rh (4 at 2.63 and 4 at 2.66 Å) and 4 V at 2.71 Å [cuboctahedron]", "V2": "6 Rh (2 at 2.65 and 4 at 2.66 Å), 4 Pd (2 at 2.67 and 2 at 2.80 Å) and 2 V at 2.71 Å [cuboctahedron]", "Rh1": "8 V (4 at 2.65 and 4 at 2.66 Å) and 4 Rh at 2.69 Å [cuboctahedron]", "Rh2": "6 V (2 at 2.63 and 4 at 2.66 Å), 2 Rh at 2.69 Å and 4 Pd (2 at 2.75 and 2 at 2.77 Å) [cuboctahedron]", "Pd": "4 Pd at 2.67 Å, 4 V (2 at 2.67 and 2 at 2.80 Å) and 4 Rh (2 at 2.75 and 2 at 2.77 Å) [cuboctahedron]"}, "lowest_mixture_of_other_formulas": [{"formula": "VPd2", "space_group": "Immm", "share_of_atoms": 0.375, "formation_energy_eV_per_atom": -0.314, "structure_is_from": "the Materials Project"}, {"formula": "VRh", "space_group": "Cmmm", "share_of_atoms": 0.375, "formation_energy_eV_per_atom": -0.442, "structure_is_from": "the Materials Project"}, {"formula": "VRh3", "space_group": "P6_3/mmc", "share_of_atoms": 0.25, "formation_energy_eV_per_atom": -0.424, "structure_is_from": "the Materials Project"}], "energy_above_that_mixture_meV_per_atom": 51}, "notes_on_the_results": {"notes": ["The VRh₃ in the mixture lies 9 meV per atom below a measured form, which is in space group Pm-3m (COD 1523066).", "Only some starts reach its moments, and DFT often gives such a metal moments that the real one lacks, so this one's may not be real."]}, "run_times": {"relaxation_and_ground_state": ["The learned potential PET-OMat, first guess at the structure, which DFT may not use (8 atoms): 11 s on 4 vCPUs (AMD EPYC).", "r²SCAN single point, 12 runs (8 atoms): from 11 s (400 k-points, light settings) to 33 s (320 k-points, spin-polarised, light settings) on 4 vCPUs (AMD EPYC), summing to 4.0 min.", "r²SCAN single point, 11 runs (16 atoms, spin-polarised): from 9 s (160 k-points, light settings) to 48 s (400 k-points) on 16 vCPUs (AMD EPYC), summing to 5.0 min.", "r²SCAN relaxation, 7 runs: from 11 s (8 atoms, 800 k-points, 4 steps) to 57 s (16 atoms, 192 k-points, spin-polarised, 7 steps) on 16 vCPUs (AMD EPYC), summing to 3.2 min.", "r²SCAN single point with band energies (16 atoms, 400 k-points, bands at 306 k-points, spin-polarised): 89 s on 16 vCPUs (AMD EPYC).", "Together these used 2.9 vCPU-hours."]}}